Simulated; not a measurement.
{"material": "CoGa₃ on GaN(000-1)", "family": "contacts to nitride semiconductors", "design": {"semiconductor": "GaN", "face": "(000-1)", "contact": "CoGa3"}, "name": "CoGa₃ on GaN(000-1)", "semiconductor": "GaN", "semiconductor_face": "(000-1)", "contact": "CoGa3", "contact_structure": "relaxed from COD 1536084", "contact_space_group": "P4_2/mnm", "spin": "none, so any magnetic order is left out", "terminating_element": null, "segregated_element": null, "method": "Periodic cells of alternating semiconductor and contact, each with two interfaces and its own orientation of the contact, which takes the strain. The learned potential PET-MAD chose each cell's endings and arrangement. Our DFT code then relaxed all but the semiconductor's middle in r²SCAN (PAW, 480 eV). A barrier joins r²SCAN's Fermi level to the bulk's HSE06 band edges through the electrostatic potential in that middle, with spin–orbit coupling in the valence edge. It is the named face's, and the interface energy is the mean of that face's and the opposite one's. The interface energy is against the bulk semiconductor and the strained contact, whose strain energy is the learned potential's, at the chemical potentials given, which are in the middle of any range that is left free, and against the pure element for any added atoms. That with no reservoir has each cell at the potentials that favour it least, of those that the two crystals allow. A relaxation has settled once its forces are under 0.12 eV/Å and the next step promises under 0.03 eV, or once they are under 0.35 eV/Å and two steps have gained under 0.03 eV.", "check_against_measurements": {"summary": "This method failed its comparison with measurements on such contacts. Against published electron barriers of 13 contacts on GaN and AlN, it was 1.16 eV off (root mean square), though studies of n-type and p-type layers differ by more than that among themselves. Within one study, the difference between two contacts was 1.00 eV off, which is worse than the 0.42 eV of predicting none. AlGaN₂, BN, most compounds and interface energies are unchecked. That comparison came before the search was made to favour stoichiometric faces, and a rerun of most of its cases was still worse than predicting none. The calculated gaps of GaN and AlN are 3.15 and 5.61 eV, against a measured 3.43 (Liu et al., MRS Proceedings) and 6.02 (Physical Review B 82, 075208, 2010). So these values are this method's, and aren't known to be a real contact's.", "properties": {}}, "notes": ["with one cell, the barrier is that of the arrangement found, and another search could give a different one", "on this polar face the barrier is rough, as the potential's slope in the semiconductor's middle is followed in a straight line to the face", "every interface is clean and at 0 K; the search lets the outer 3 to 4 Å of each crystal mix, which for a reactive metal can take up most or all of the contact, as that may be only 11 Å thick", "the search is short and can miss the lowest arrangement, and the barriers have no image lowering or band bending", "the k-mesh is shifted to leave out the zone's centre, so states at a band's very edge aren't sampled; a negative barrier means that the Fermi level lies in the band, and its size is rough", "VASP supplied the band edges' small steps from the k-mesh to the true extrema, and the spin–orbit shift", "in choosing the cells, any more or less N than a stoichiometric face has was priced at whichever end of the semiconductor's range of chemical potentials favours it least", "the search could add or remove outer atoms, so the element that meets the contact needn't be the one that usually ends this face"], "electron_barrier_eV": 0.88, "hole_barrier_eV": 2.28, "hse06_band_gap_eV": 3.15, "interface_energy_J_per_m2": 1.22, "interface_energy_with_no_reservoir_J_per_m2": 1.25, "values_are": "means over the cells", "cells_without_a_result": 0, "barrier_standard_error_eV": 0.27, "barrier_standard_error_is": "from the 0.27 eV by which such a contact's cells usually scatter", "chemical_potentials_against_the_elements_eV": {"Ga": -0.13, "N": -1.18, "Co": -0.39}, "cells": [{"contact_face": "(111)", "contact_strains_percent": [-3.5, -5.7], "area_angstrom2": 61.6, "formula": "Co12Ga101N63", "electron_barrier_eV": 0.88, "hole_barrier_eV": 2.28, "interface_energy_J_per_m2": 1.22, "rough_electron_barrier_at_the_opposite_face_eV": 0.96, "k_mesh": [4, 4, 1], "largest_force_eV_per_angstrom": 0.117, "relaxation_settled": true, "thickest_mixed_layer_angstrom": 0.0, "contact_atoms": 50, "contact_atoms_over_3.6_angstrom_from_the_semiconductors": 34, "structure_from_the_learned_potential": {"lattice_angstrom": [[6.377, 5.523, 0.0], [-7.971, 2.761, 0.0], [1.248, 3.111, 35.712]], "species": ["Ga", "Ga", "Ga", "Ga", "Ga", "Ga", "Co", "Co", "Co", "Ga", "Ga", "Ga", "Ga", "Ga", "Co", "Ga", "Ga", "Ga", "Ga", "Ga", "Ga", "Ga", "N", "N", "Ga", "N", "N", "N", "N", "N", "Ga", "Ga", "Ga", "Ga", "Ga", "Ga", "Ga", "N", "N", "N", "N", "N", "N", "N", "Ga", "Ga", "Ga", "Ga", "Ga", "Ga", "Ga", "N", "N", "N", "N", "N", "N", "N", "Ga", "Ga", "Ga", "Ga", "Ga", "Ga", "Ga", "N", "N", "N", "N", "N", "N", "N", "Ga", "Ga", "Ga", "Ga", "Ga", "Ga", "Ga", "N", "N", "N", "N", "N", "N", "N", "Ga", "Ga", "Ga", "Ga", "Ga", "Ga", "Ga", "N", "N", "N", "N", "N", "N", "N", "Ga", "Ga", "Ga", "Ga", "Ga", "Ga", "Ga", "N", "N", "N", "N", "N", "N", "N", "Ga", "Ga", "Ga", "Ga", "Ga", "Ga", "Ga", "N", "N", "N", "N", "N", "N", "N", "Ga", "Ga", "Ga", "Ga", "Ga", "Ga", "Ga", "N", "N", "N", "N", "N", "N", "N", "Ga", "Ga", "Ga", "Ga", "Ga", "Ga", "Ga", "Co", "Co", "Co", "Ga", "Ga", "Ga", "Ga", "Ga", "Co", "Ga", "Ga", "Ga", "Ga", "Ga", "Ga", "Ga", "Ga", "Co", "Ga", "Ga", "Ga", "Co", "Co", "Ga", "Co", "Ga", "Ga"], "cartesian_positions_angstrom": [[2.209, 4.411, -15.618], [-3.128, 7.104, -15.477], [-6.037, 4.538, -15.461], [-0.286, 7.29, -15.189], [-0.407, 3.117, -14.42], [-2.333, 1.342, -14.478], [-2.677, 3.626, -14.277], [3.474, 4.879, -13.625], [1.693, 3.11, -13.577], [-4.049, 5.294, -13.315], [-4.416, 2.488, -13.294], [-1.484, 5.213, -13.111], [1.27, 5.35, -13.176], [-2.398, 7.722, -12.967], [-0.146, 7.114, -12.81], [-6.832, 3.854, -12.942], [1.61, 2.818, -10.897], [3.226, 5.461, -10.922], [-0.018, 5.619, -10.688], [-4.864, 2.686, -10.662], [-1.509, 8.242, -10.564], [-3.186, 5.517, -10.676], [-0.004, 3.72, -10.14], [-3.229, 3.643, -10.095], [-1.599, 2.76, -10.488], [-1.579, 0.899, -10.13], [3.182, 3.677, -10.089], [1.658, 6.385, -10.04], [-6.357, 3.745, -10.013], [-1.622, 6.425, -9.929], [0.02, 3.694, -8.115], [1.619, 6.419, -8.091], [3.181, 3.684, -8.13], [-1.601, 0.898, -8.1], [-6.368, 3.708, -8.065], [-3.213, 3.677, -8.077], [-1.6, 6.429, -8.008], [-1.591, 2.759, -7.515], [-3.213, 5.508, -7.455], [-7.969, 2.772, -7.46], [-4.789, 2.743, -7.465], [1.593, 2.78, -7.463], [0.015, 5.513, -7.454], [3.204, 5.509, -7.461], [-4.782, 2.754, -5.5], [-3.199, 5.518, -5.494], [-1.59, 2.76, -5.518], [0.007, 5.517, -5.495], [0.001, 0.007, -5.495], [1.595, 2.768, -5.502], [3.195, 5.517, -5.502], [-6.373, 3.684, -4.878], [3.186, 3.682, -4.87], [-3.185, 3.674, -4.882], [-1.596, 6.441, -4.882], [-1.595, 0.924, -4.879], [-0.004, 3.677, -4.877], [1.599, 6.438, -4.874], [-6.377, 3.682, -2.917], [3.188, 3.682, -2.917], [-3.188, 3.682, -2.917], [-1.594, 6.443, -2.917], [-1.594, 0.92, -2.917], [0.0, 3.682, -2.917], [1.594, 6.443, -2.917], [-4.783, 2.761, -2.277], [-3.188, 5.522, -2.277], [-1.594, 2.761, -2.277], [0.0, 5.522, -2.277], [0.0, 0.0, -2.277], [1.594, 2.761, -2.277], [3.188, 5.522, -2.277], [-4.783, 2.761, -0.32], [-3.188, 5.522, -0.32], [-1.594, 2.761, -0.32], [0.0, 5.522, -0.32], [0.0, 0.0, -0.32], [1.594, 2.761, -0.32], [3.188, 5.522, -0.32], [-6.377, 3.682, 0.32], [3.188, 3.682, 0.32], [-3.188, 3.682, 0.32], [-1.594, 6.443, 0.32], [-1.594, 0.92, 0.32], [0.0, 3.682, 0.32], [1.594, 6.443, 0.32], [-6.377, 3.682, 2.277], [3.188, 3.682, 2.277], [-3.188, 3.682, 2.277], [-1.594, 6.443, 2.277], [-1.594, 0.92, 2.277], [0.0, 3.682, 2.277], [1.594, 6.443, 2.277], [-4.783, 2.761, 2.917], [-3.188, 5.522, 2.917], [-1.594, 2.761, 2.917], [0.0, 5.522, 2.917], [0.0, 0.0, 2.917], [1.594, 2.761, 2.917], [3.188, 5.522, 2.917], [-4.784, 2.764, 4.862], [-3.186, 5.527, 4.864], [-1.594, 2.762, 4.864], [0.004, 5.527, 4.862], [0.0, 0.003, 4.857], [1.594, 2.763, 4.866], [3.189, 5.526, 4.863], [-6.382, 3.679, 5.516], [3.189, 3.686, 5.509], [-3.191, 3.682, 5.507], [-1.589, 6.45, 5.509], [-1.592, 0.918, 5.514], [-0.001, 3.687, 5.509], [1.596, 6.447, 5.517], [-1.58, 6.46, 7.448], [-3.192, 3.682, 7.446], [3.192, 3.691, 7.45], [-1.591, 0.911, 7.456], [-0.003, 3.692, 7.45], [-6.392, 3.672, 7.458], [1.595, 6.452, 7.46], [-3.17, 5.533, 8.066], [1.594, 2.755, 8.074], [-1.596, 2.754, 8.081], [0.002, 5.533, 8.115], [-4.792, 2.772, 8.118], [3.184, 5.531, 8.116], [6.367, 5.521, 8.165], [-3.121, 5.535, 9.986], [1.587, 2.741, 9.994], [-1.6, 2.741, 10.011], [0.01, 5.548, 10.063], [-4.786, 2.794, 10.061], [3.182, 5.554, 10.063], [6.337, 5.513, 10.139], [3.21, 3.667, 10.57], [0.017, 3.672, 10.609], [-3.171, 3.72, 10.636], [1.586, 6.47, 10.724], [-6.402, 3.692, 10.753], [-1.575, 6.43, 10.794], [-1.63, 0.928, 10.787], [3.273, 3.358, 12.401], [-0.094, 3.598, 12.525], [-2.858, 3.754, 12.584], [1.716, 6.755, 12.66], [-6.575, 3.663, 12.692], [-1.498, 6.168, 12.788], [-2.07, 1.34, 12.753], [1.752, 3.048, 14.076], [-3.396, 5.458, 14.167], [0.129, 7.352, 14.326], [-4.946, 3.824, 14.591], [3.222, 4.898, 14.43], [0.506, 4.971, 14.66], [-0.219, 2.019, 14.576], [-2.197, 7.527, 14.942], [-2.024, 1.091, 15.515], [-4.31, 1.543, 15.716], [-2.358, 3.513, 15.549], [1.875, 2.95, 16.458], [-3.341, 5.762, 16.565], [-6.611, 2.916, 16.586], [-0.695, 5.83, 16.695], [3.624, 5.358, 17.392], [-0.762, 1.618, 17.414], [-3.024, 2.169, 17.701], [-4.461, 3.829, 18.294], [-1.744, 3.993, 18.303], [1.39, 6.659, 18.356], [3.229, 3.386, 18.452], [1.246, 1.641, 18.454], [0.989, 3.952, 18.832], [-0.446, 5.654, 19.228], [-2.729, 6.181, 19.551], [-0.681, 7.972, 19.593]]}, "structure_relaxed_in_r2scan": {"lattice_angstrom": [[6.377, 5.523, 0.0], [-7.971, 2.761, 0.0], [1.243, 3.112, 35.69]], "species": ["Ga", "Ga", "Ga", "Ga", "Ga", "Ga", "Co", "Co", "Co", "Ga", "Ga", "Ga", "Ga", "Ga", "Co", "Ga", "Ga", "Ga", "Ga", "Ga", "Ga", "Ga", "N", "N", "Ga", "N", "N", "N", "N", "N", "Ga", "Ga", "Ga", "Ga", "Ga", "Ga", "Ga", "N", "N", "N", "N", "N", "N", "N", "Ga", "Ga", "Ga", "Ga", "Ga", "Ga", "Ga", "N", "N", "N", "N", "N", "N", "N", "Ga", "Ga", "Ga", "Ga", "Ga", "Ga", "Ga", "N", "N", "N", "N", "N", "N", "N", "Ga", "Ga", "Ga", "Ga", "Ga", "Ga", "Ga", "N", "N", "N", "N", "N", "N", "N", "Ga", "Ga", "Ga", "Ga", "Ga", "Ga", "Ga", "N", "N", "N", "N", "N", "N", "N", "Ga", "Ga", "Ga", "Ga", "Ga", "Ga", "Ga", "N", "N", "N", "N", "N", "N", "N", "Ga", "Ga", "Ga", "Ga", "Ga", "Ga", "Ga", "N", "N", "N", "N", "N", "N", "N", "Ga", "Ga", "Ga", "Ga", "Ga", "Ga", "Ga", "N", "N", "N", "N", "N", "N", "N", "Ga", "Ga", "Ga", "Ga", "Ga", "Ga", "Ga", "Co", "Co", "Co", "Ga", "Ga", "Ga", "Ga", "Ga", "Co", "Ga", "Ga", "Ga", "Ga", "Ga", "Ga", "Ga", "Ga", "Co", "Ga", "Ga", "Ga", "Co", "Co", "Ga", "Co", "Ga", "Ga"], "cartesian_positions_angstrom": [[2.166, 4.483, -15.56], [-3.183, 7.035, -15.419], [-5.931, 4.594, -15.462], [-0.268, 7.242, -15.184], [-0.437, 3.178, -14.371], [-2.268, 1.384, -14.48], [-2.743, 3.683, -14.306], [3.414, 5.012, -13.544], [1.664, 3.109, -13.525], [-4.08, 5.344, -13.28], [-4.358, 2.35, -13.287], [-1.559, 5.229, -13.074], [1.174, 5.319, -13.167], [-2.437, 7.698, -12.957], [-0.183, 7.132, -12.738], [-6.823, 3.836, -13.023], [1.613, 2.828, -10.944], [3.232, 5.457, -10.976], [-0.021, 5.623, -10.694], [-4.867, 2.682, -10.708], [-1.5, 8.235, -10.602], [-3.192, 5.525, -10.742], [-0.003, 3.725, -10.125], [-3.24, 3.646, -10.084], [-1.604, 2.763, -10.466], [-1.566, 0.9, -10.118], [3.18, 3.681, -10.087], [1.662, 6.388, -10.04], [-6.354, 3.748, -10.023], [-1.628, 6.423, -9.921], [0.024, 3.698, -8.127], [1.624, 6.424, -8.109], [3.181, 3.686, -8.156], [-1.597, 0.894, -8.118], [-6.369, 3.71, -8.089], [-3.22, 3.684, -8.098], [-1.602, 6.43, -8.02], [-1.592, 2.762, -7.507], [-3.216, 5.51, -7.443], [-7.967, 2.774, -7.449], [-4.79, 2.749, -7.456], [1.594, 2.783, -7.456], [0.019, 5.517, -7.446], [3.208, 5.51, -7.453], [-4.783, 2.755, -5.508], [-3.201, 5.517, -5.501], [-1.592, 2.761, -5.53], [0.008, 5.517, -5.502], [0.001, 0.009, -5.502], [1.595, 2.77, -5.511], [3.196, 5.518, -5.509], [-6.372, 3.686, -4.868], [3.186, 3.683, -4.859], [-3.185, 3.675, -4.871], [-1.595, 6.443, -4.872], [-1.594, 0.927, -4.869], [-0.005, 3.677, -4.868], [1.6, 6.439, -4.865], [-6.377, 3.682, -2.917], [3.188, 3.682, -2.917], [-3.188, 3.682, -2.917], [-1.594, 6.443, -2.917], [-1.594, 0.92, -2.917], [0.0, 3.682, -2.917], [1.594, 6.443, -2.917], [-4.783, 2.761, -2.277], [-3.188, 5.522, -2.277], [-1.594, 2.761, -2.277], [0.0, 5.522, -2.277], [0.0, 0.0, -2.277], [1.594, 2.761, -2.277], [3.188, 5.522, -2.277], [-4.783, 2.761, -0.32], [-3.188, 5.522, -0.32], [-1.594, 2.761, -0.32], [0.0, 5.522, -0.32], [0.0, 0.0, -0.32], [1.594, 2.761, -0.32], [3.188, 5.522, -0.32], [-6.377, 3.682, 0.32], [3.188, 3.682, 0.32], [-3.188, 3.682, 0.32], [-1.594, 6.443, 0.32], [-1.594, 0.92, 0.32], [0.0, 3.682, 0.32], [1.594, 6.443, 0.32], [-6.377, 3.682, 2.277], [3.188, 3.682, 2.277], [-3.188, 3.682, 2.277], [-1.594, 6.443, 2.277], [-1.594, 0.92, 2.277], [0.0, 3.682, 2.277], [1.594, 6.443, 2.277], [-4.783, 2.761, 2.917], [-3.188, 5.522, 2.917], [-1.594, 2.761, 2.917], [0.0, 5.522, 2.917], [0.0, 0.0, 2.917], [1.594, 2.761, 2.917], [3.188, 5.522, 2.917], [-4.783, 2.76, 4.872], [-3.185, 5.523, 4.874], [-1.593, 2.758, 4.873], [0.005, 5.523, 4.871], [0.001, -0.0, 4.865], [1.595, 2.759, 4.875], [3.191, 5.522, 4.871], [-6.38, 3.676, 5.509], [3.19, 3.683, 5.505], [-3.188, 3.68, 5.502], [-1.587, 6.448, 5.502], [-1.59, 0.914, 5.51], [0.0, 3.683, 5.503], [1.599, 6.443, 5.511], [-1.578, 6.458, 7.456], [-3.187, 3.678, 7.456], [3.196, 3.686, 7.462], [-1.588, 0.904, 7.467], [0.001, 3.682, 7.459], [-6.39, 3.667, 7.466], [1.602, 6.445, 7.469], [-3.166, 5.528, 8.055], [1.6, 2.75, 8.065], [-1.592, 2.746, 8.074], [0.005, 5.526, 8.094], [-4.787, 2.767, 8.101], [3.191, 5.525, 8.116], [6.37, 5.519, 8.159], [-3.123, 5.529, 9.994], [1.592, 2.737, 10.005], [-1.595, 2.732, 10.022], [0.008, 5.54, 10.054], [-4.78, 2.781, 10.059], [3.19, 5.542, 10.087], [6.345, 5.507, 10.16], [3.213, 3.657, 10.57], [0.02, 3.667, 10.59], [-3.167, 3.709, 10.607], [1.585, 6.459, 10.701], [-6.387, 3.685, 10.736], [-1.571, 6.422, 10.768], [-1.621, 0.927, 10.806], [3.263, 3.339, 12.421], [-0.122, 3.646, 12.523], [-2.873, 3.771, 12.587], [1.705, 6.781, 12.66], [-6.517, 3.679, 12.699], [-1.459, 6.103, 12.784], [-2.121, 1.355, 12.808], [1.691, 3.053, 14.044], [-3.37, 5.468, 14.152], [0.122, 7.363, 14.303], [-4.981, 3.887, 14.673], [3.194, 4.842, 14.472], [0.514, 5.009, 14.634], [-0.21, 2.049, 14.632], [-2.197, 7.545, 14.812], [-2.026, 1.09, 15.459], [-4.318, 1.582, 15.702], [-2.387, 3.532, 15.538], [1.831, 2.97, 16.45], [-3.323, 5.827, 16.533], [-6.707, 2.88, 16.592], [-0.669, 5.788, 16.711], [3.604, 5.371, 17.35], [-0.792, 1.63, 17.4], [-3.036, 2.174, 17.689], [-4.503, 3.842, 18.182], [-1.753, 3.97, 18.34], [1.42, 6.646, 18.384], [3.226, 3.403, 18.429], [1.202, 1.658, 18.453], [1.01, 3.952, 18.934], [-0.443, 5.658, 19.207], [-2.736, 6.142, 19.524], [-0.662, 7.97, 19.565]]}}], "run_times": ["structure search with the learned potential PET-MAD (176 atoms): 1,288 s on 16 vCPUs (AMD EPYC).", "r²SCAN relaxation in our DFT code (176 atoms): 264 s on 16 vCPUs (AMD EPYC).", "r²SCAN single point in our DFT code (176 atoms): 801 s on 16 vCPUs (AMD EPYC)."]}